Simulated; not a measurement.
{"formula": "MgPt2In", "space_group": "Pmm2", "property": "optical response and colour of a metal", "method": {"name": "r²SCAN", "program": "dft", "known_error": "In our tests on 21 metals, its reflectance near 633 nm missed the measured one by 4 percentage points in the median, but by 19 to 28 in copper, TiN and AuAl₂, and in an earlier test by 38 in VN."}, "notes": ["The spectrum is that of independent particles, without local fields or spin–orbit coupling. The free electrons' damping isn't calculated, but taken as 0.1 eV. The transitions between bands are smeared by 0.1 eV, and their lifetimes, which would smooth peaks and dips, are left out.", "A reflectance is a flat surface's at normal incidence, and the colour is that of its mirror reflection in daylight. They and ε are means over polarisations. The film is free-standing and has that mean ε, and the sunlight is AM1.5G. The sphere is far smaller than the wavelength, and a value for a range is a mean over photon energy.", "The lowest plasmon is taken as the first energy at which ε₁ rises through zero with an ε₂ under 2, or under 5 if that zero is sharp. The strongest peak of energy loss can lie far higher. Over 8 eV ε₁ often grazes zero, so the plasmon can be many eV wide, and another zero could have counted. Its energy hasn't been tested against measurement."], "caution": "The crystal's structure or ground state is in some doubt; see the notes after the results.", "values": {"unscreened_plasma_energy_of_free_electrons_eV": 7.18, "least_unscreened_plasma_energy_over_polarisations_eV": 5.98, "polarisation_of_plasmon_and_onset": "along b", "lowest_plasmon_eV": 15.0, "interband_onset_eV": null, "reflectance_percent": {"450 nm": 53, "550 nm": 61, "633 nm": 61, "650 nm": 61}, "permittivity_at_633_nm": {"ε1": -8.6, "ε2": 14}, "interband_ε2": {"0.5 eV": 20, "0.75 eV": 25, "1 eV": 27, "1.25 eV": 19, "1.5 eV": 13, "2 eV": 13, "3 eV": 9.3, "5 eV": 6.2}, "plasmonic_quality_−ε1/ε2_at_633_nm": 0.63, "colour_CIELAB": {"L*": 82, "a*": -2, "b*": 7, "C*": 7}, "sunlight_absorbed_by_an_opaque_piece_percent": 32, "daylight_through_a_10_nm_film_percent": 35, "width_of_hyperbolic_range_eV": 0.0, "absorption_of_a_small_sphere_in_water_um2_per_um3": {"400 to 700 nm": 22, "700 to 1350 nm": 5.5}, "mean_interband_ε2_from_800_to_2500_nm": 21}, "structure": {"cell": {"a": 2.967, "b": 4.717, "c": 4.769}, "sites": [["Mg", "1a", 0, 0, 0], ["Pt", "1c", 0.5, 0, 0.4904], ["Pt", "1d", 0.5, 0.5, 0.0525], ["In", "1b", 0, 0.5, 0.5528]], "relaxed_in": "r²SCAN", "starting_structure": "a calculated one from the Alexandria database"}, "ground_state": {"method": "r²SCAN", "program": "dft", "energy_above_hull_meV_per_atom": 53, "magnetic_order": "none"}, "notes_on_the_results": {"notes": ["The free electrons' plasma energy is 7.18 eV (6.0 along a, 7.8 along b and 7.6 along c). The plasmon is given for light polarised along b, where the crystal conducts best. That polarisation's ε₁ first rises through zero at 4.86 eV, but with an ε₂ of 5.9 that is too damped to count as a plasmon. The lowest zero that is sharp, or has little loss, is the plasmon at 15.00 eV.", "Up to 8 eV, the mean ε₂ of the transitions between bands has a local peak of 29 at 0.9 eV. For light polarised along b, the ε₂ of the transitions between bands is already over 1 at 0.3 eV, the lowest energy that is looked at, so no onset is given. A clear window, in which it stays under 1 just above the plasmon, is looked for only where the plasmon lies under 5 eV.", "At 633 nm, by axis, ε is 2.0 + 11i along a, −13 + 14i along b and −15 + 16i along c. Depending on the polarisation, it reflects 41% along a, 70% along b and 72% along c, a contrast of 31 points.", "The absorption of a small sphere of it in water has no strong, clear peak between 0.5 and 5 eV, but rises to 60 μm² per μm³ by 5 eV. The sphere's plasmon needs ε₁ near −3.5 and a small ε₂.", "From 1.77 eV to 3.30 eV, ε₁ is negative for one polarisation and positive for another, and that is the widest of several such stretches. But to count as hyperbolic it has to be larger in size than ε₂ in both, and no such range is 0.05 eV wide. Within that stretch it comes nearest at 2.48 eV, where ε is 4.8 + 12i along a, −7.9 + 7.7i along b and −7.8 + 7.9i along c.", "The remaining notes are on the crystal's structure and ground state.", "Another structure of this formula, one from Alexandria in space group P4/mmm, lies 34 meV per atom below the crystal."]}, "run_times": {"this_property": ["r²SCAN single point with independent-particle optics (4 atoms, 882 k-points, 441-point k-mesh for the optics, 62 bands, k·p interpolation between the k-points): 55 s on 4 vCPUs (Intel Xeon)."]}}